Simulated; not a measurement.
{"formula": "CeCd3", "space_group": "Fm-3m", "property": "Bader charges", "method": {"name": "r²SCAN, with Bader's analysis of the density", "program": "our DFT code", "known_error": "In our tests on over 100 crystals, our DFT code's and VASP's mean charges of an element differed by 0.01 e in the median, and by about 0.3 e at most, in perchlorates, where our DFT code's match a calculation with all the electrons."}, "notes": ["Sites are numbered by element in the order of the structure's list, and are given only where an element's atoms differ by 0.05 e or more.", "A Bader charge is not an oxidation state: in a salt it's usually smaller, and in an alloy it also counts how the atoms share the space.", "Our own script averages the atoms' charges, and gives any maximum of the density on a bond between two like atoms of a non-metal or metalloid to those atoms.", "Electrons between the atoms, as in an electride, count as an atom's unless the density has a maximum there.", "The remaining notes are on the crystal's structure and ground state.", "r²SCAN leaves the 4f electron of trivalent Ce at the Fermi level, which can make an insulator a metal. A partly filled 4f shell has several states in r²SCAN, and a calculation can end in one that is up to 0.1 eV per atom above the lowest.", "r²SCAN can give a metal moments that are too large, or that the real one lacks, and can choose the wrong order."], "caution": "The crystal's structure or ground state is in some doubt; see the notes after the results.", "values": {"mean_charges_e": {"Ce": 1.27, "Cd": -0.42}, "charges_of_unlike_sites_e": {"Cd1": -0.27, "Cd2": -0.5}, "mean_basin_volumes_Å3": {"Ce": 22.7, "Cd": 24.9}}, "structure": {"cell": {"a": 7.3}, "sites": [["Ce", "4a", 0, 0, 0], ["Cd", "4b", 0.5, 0.5, 0.5], ["Cd", "8c", 0.25, 0.25, 0.25]], "relaxed_in": "r²SCAN", "starting_structure": "a calculated one from the Materials Project"}, "ground_state": {"method": "r²SCAN", "program": "our DFT code", "energy_above_hull_meV_per_atom": 0, "magnetic_order": "antiferromagnetic", "kind_of_order_is_decided_in_this_method": false}, "notes_on_the_results": {"notes": ["The remaining notes are on the crystal's structure and ground state.", "The magnetic order is undecided, since the lowest states are too close to rank with confidence."]}, "run_times": {"this_property": ["Our DFT code, r²SCAN single point with Bader charges (8 atoms, 1,372 k-points, spin-polarised): 36 s on 16 vCPUs (AMD EPYC)."]}}